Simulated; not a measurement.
{"material": "P6/mmm TiB₂(0001) on P4/mbm YB₄(100)", "family": "joints between two conductors", "design": {"substrate": "YB4", "film": "TiB2", "fit": 1}, "method": "One abrupt interface between two stoichiometric slabs in vacuum, at 0 K, with the film strained to the substrate. Indices are on the axes of each space group's standard setting. Each crystal was relaxed beforehand in r²SCAN+rVV10 in VASP. The learned potential PET-MAD ranked its faces and endings, and with D3 chose the arrangement, and but for magnetic metals and some other magnets set the film's thinning and inner displacements and each slab's far face, which DFT holds as they are. r²SCAN+rVV10 in our DFT code (PAW, 480 eV, dipole correction) relaxed up to 6 Å on each side of the interface, and the same atoms of each slab alone, for up to three pairs of endings. The values are those of the pair with the highest work of separation less the cost of its two cuts, which is the potential's less what the bare slabs gain in DFT.", "check_against_measurements": {"summary": "The works were compared with published values for 30 pairs. The 6 pairs of solid elements, whose values rest on estimated surface energies, were 0.27 J/m² off (root mean square), but the 24 of a metal on a carbide, nitride or boride, mostly measured as liquid drops and then raised by 28% (the median by which the solid metals' calculated surface energies exceed their liquids' measured surface tensions), were 1.3 J/m² too high on average, and their differences hardly beat predicting none (1.15 against 1.26 J/m²). The work functions of 41 faces, nearly all of elements, were 0.31 eV off, and 0.11 eV too low on average. Works between other compounds, and the distance, are unchecked. About a fifth of the library was added after this comparison: most of its magnets, ordered alloys and semimetals, every crystal of over 24 atoms, and those with Pr, Nd or a noble gas.", "properties": {"work of separation": {"bar": "missed, with an error in a change of 1.18 J/m², against a bar of 0.45 and 1.44 for predicting no change", "least_change_taken_as_resolved": "1.45 J/m²"}, "contact potential": {"bar": "missed, with an error in a change of 0.41 eV, against a bar of 0.30 and 0.82 for predicting no change", "least_change_taken_as_resolved": "0.45 eV"}}}, "warnings": ["Nothing tests how far the two crystals would react in time, or whether this interface could be grown. Other faces, endings or oxygen contents can give very different values."], "substrate": {"formula": "YB4", "space_group": "P4/mbm", "lattice_lengths_A": [7.096, 7.096, 4.013], "face": "(100)", "cells_in_the_ending": 1, "outer_planes_before_relaxing": "YB, B at 0.7 Å, B₃ at 1.2 Å, B at 1.6 Å", "on_the_relaxed_bare_face": "each element's outermost atom lies at a depth of 0.0 Å for B and 0.0 Å for Y", "bare_work_function_eV": 3.77}, "film": {"formula": "TiB2", "space_group": "P6/mmm", "lattice_lengths_A": [3.026, 3.026, 3.219], "face": "(0001)", "cells_in_the_ending": 1, "outer_planes_before_relaxing": "B₂, Ti at 1.6 Å", "on_the_relaxed_bare_face": "each element's outermost atom lies at a depth of 0.0 Å for B and 1.5 Å for Ti", "note": "The lattice lengths are the unstrained crystal's, and the bare levels the strained film's.", "bare_work_function_eV": 6.19}, "fit": "7 cells of TiB₂(0001) on 2 of YB₄(100), with [1-540] along [001], in 57.0 Å² and 164 atoms; the film is strained by +2.3% and +0.2% in the plane and −0.1% along its normal", "values": {"work_of_separation_J_per_m2": 3.34, "shortest_distance_across_A": 1.83, "contact_potential_eV": 2.42}, "standard_errors": {"work_of_separation_J_per_m2": 0.04, "contact_potential_eV": 0.66, "shortest_distance_across_A": 0.22}, "definitions": {"work_of_separation_J_per_m2": "The energy to part the interface into two relaxed slabs, with the film still strained.", "shortest_distance_across_A": "The shortest distance between an atom of the substrate and one of the film.", "contact_potential_eV": "The film's work function less the substrate's, on the bare faces that join.", "standard_errors": "Rough allowances for tied endings, a field in a slab, charge in r²SCAN's bands or a semimetal's gap on the k-mesh. They aren't statistical, and leave out the method's own error."}, "search": ["the learned potential PET-MAD, with D3's dispersion, relaxed 32 placings of 2 pairs of endings, and has a work of separation of 3.02 J/m² for this one", "YB₄ ends, before relaxing and in one cell of its face, in YB, B at 0.7 Å, B₃ at 1.2 Å, B at 1.6 Å", "TiB₂ ends, before relaxing and in one cell of its face, in B₂, Ti at 1.6 Å"], "other_endings": ["in the same DFT with TiB₂ ending in Ti, B₂ at 1.6 Å, which ranks 0.02 J/m² behind: contact potential +1.10 eV and work of separation 3.27 J/m², with a bare work function of 4.87 eV for TiB₂ and Ti–B nearest across (its joined cell's furthest atom, of Y, moved 0.50 Å)", "another pair of endings ties with the first, in this ranking or in the potential's alone, so its values could have come first"], "bonding": "shortest distance across 1.83 Å (B–B, the film's atom first); contacts within 1.17 times their covalent radii and 0.7 Å of both atoms' shortest: B–B 5.3 per nm² at 1.83–1.89 Å, B–Y 10.5 per nm² at 2.38–2.84 Å", "structure": {"cell_A": [[-8.027, 0.0, 0.0], [-4.013, -7.096, 0.0], [0.0, 0.0, 40.32]], "symbols": "Y B B B B B B B B Y Y B B B B B B B B Y Y B B B B B B B B Y Y B B B B B B B B Y Y B B B B B B B B Y Y B B B B B B B B Y Y B B B B B B B B Y Y B B B B B B B B Y Ti B B Ti B B Ti B B Ti B B Ti B B Ti B B Ti B B Ti B B Ti B B Ti B B Ti B B Ti B B Ti B B Ti B B Ti B B Ti B B Ti B B Ti B B Ti B B Ti B B Ti B B Ti B B Ti B B Ti B B Ti B B Ti B B Ti B B Ti B B", "substrate_atoms": 80, "positions_from_the_learned_potential_A": [[-8.03, -5.76, 7.19], [-6.02, -3.98, 7.16], [-6.02, -0.67, 7.96], [-6.02, -2.34, 7.99], [-7.21, -3.57, 8.34], [-4.83, -3.57, 8.34], [-6.02, -4.82, 8.74], [-6.02, -6.5, 9.02], [-6.02, -3.31, 9.63], [-8.03, -1.36, 9.64], [-8.03, -4.82, 10.64], [-6.02, -6.83, 10.71], [-6.02, -2.92, 11.31], [-6.02, -1.24, 11.68], [-4.82, -7.1, 11.94], [-7.22, -7.1, 11.94], [-6.02, -5.85, 12.21], [-6.02, -4.17, 12.56], [-6.02, -0.27, 13.19], [-8.03, -2.25, 13.23], [-8.03, -5.8, 14.19], [-6.02, -3.82, 14.24], [-6.02, -0.62, 14.87], [-6.02, -2.3, 15.21], [-7.22, -3.55, 15.49], [-4.82, -3.55, 15.49], [-6.02, -4.79, 15.75], [-6.02, -6.46, 16.11], [-6.02, -3.28, 16.72], [-8.04, -1.25, 16.75], [-8.01, -4.85, 17.8], [-6.02, -6.81, 17.78], [-6.02, -2.92, 18.43], [-6.03, -1.21, 18.77], [-4.83, -7.06, 19.04], [-7.21, -7.07, 19.06], [-6.01, -5.84, 19.38], [-5.93, -4.16, 19.58], [-6.01, -0.17, 20.29], [-8.1, -2.31, 20.07], [-4.02, -5.76, 7.19], [-10.04, -3.98, 7.16], [-2.01, -0.67, 7.96], [-2.01, -2.34, 7.99], [-3.2, -3.57, 8.34], [-8.85, -3.57, 8.34], [-10.04, -4.82, 8.74], [-10.04, -6.5, 9.02], [-2.01, -3.31, 9.63], [-4.01, -1.36, 9.64], [-4.01, -4.82, 10.64], [-10.03, -6.83, 10.71], [-2.01, -2.92, 11.31], [-2.01, -1.24, 11.68], [-8.84, -7.1, 11.94], [-11.23, -7.1, 11.94], [-10.03, -5.85, 12.21], [-10.03, -4.17, 12.56], [-2.01, -0.27, 13.19], [-4.01, -2.25, 13.23], [-4.01, -5.8, 14.19], [-10.03, -3.82, 14.24], [-2.01, -0.62, 14.87], [-2.01, -2.31, 15.22], [-3.2, -3.55, 15.49], [-8.84, -3.55, 15.49], [-10.03, -4.79, 15.75], [-10.03, -6.47, 16.1], [-2.0, -3.29, 16.73], [-4.01, -1.25, 16.74], [-4.0, -4.88, 17.74], [-10.03, -6.82, 17.77], [-2.01, -2.95, 18.44], [-2.02, -1.21, 18.71], [-8.84, -7.06, 19.04], [-11.23, -7.06, 19.03], [-10.03, -5.84, 19.28], [-10.06, -4.19, 19.7], [-1.99, -0.23, 20.29], [-4.0, -2.36, 20.03], [-9.74, -5.66, 33.16], [-8.59, -4.31, 31.6], [-8.02, -6.0, 31.6], [-9.74, -5.66, 29.98], [-8.59, -4.31, 28.39], [-8.01, -6.0, 28.39], [-9.73, -5.66, 26.78], [-8.59, -4.32, 25.18], [-8.02, -6.0, 25.19], [-9.75, -5.64, 23.51], [-8.56, -4.31, 22.01], [-8.02, -6.0, 22.09], [-9.16, -2.62, 33.16], [-8.01, -1.27, 31.6], [-7.44, -2.96, 31.6], [-9.16, -2.62, 29.98], [-8.01, -1.27, 28.39], [-7.44, -2.96, 28.39], [-9.16, -2.62, 26.78], [-8.02, -1.27, 25.21], [-7.45, -2.97, 25.21], [-9.18, -2.64, 23.57], [-8.01, -1.28, 22.24], [-7.43, -2.97, 22.24], [-6.87, -4.65, 33.16], [-5.72, -3.3, 31.6], [-5.15, -4.99, 31.6], [-6.87, -4.65, 29.98], [-5.72, -3.3, 28.39], [-5.15, -4.99, 28.39], [-6.87, -4.65, 26.78], [-5.72, -3.3, 25.18], [-5.15, -4.99, 25.18], [-6.85, -4.67, 23.55], [-5.76, -3.29, 21.9], [-5.14, -4.97, 21.92], [-6.3, -1.61, 33.16], [-5.15, -0.26, 31.6], [-4.58, -1.95, 31.6], [-6.3, -1.61, 29.98], [-5.15, -0.26, 28.39], [-4.57, -1.95, 28.39], [-6.29, -1.61, 26.78], [-5.15, -0.25, 25.18], [-4.57, -1.95, 25.21], [-6.29, -1.61, 23.64], [-5.16, -0.29, 21.96], [-4.6, -1.95, 22.25], [-4.0, -3.64, 33.16], [-2.85, -2.29, 31.6], [-2.28, -3.97, 31.6], [-4.0, -3.64, 29.98], [-2.85, -2.28, 28.39], [-2.28, -3.97, 28.39], [-4.0, -3.64, 26.78], [-2.86, -2.28, 25.21], [-2.28, -3.98, 25.16], [-4.0, -3.66, 23.55], [-2.86, -2.28, 22.19], [-2.27, -3.95, 21.71], [-3.43, -0.6, 33.16], [-6.29, -6.34, 31.6], [-1.71, -0.93, 31.6], [-3.43, -0.6, 29.98], [-6.29, -6.34, 28.39], [-1.71, -0.93, 28.39], [-3.43, -0.59, 26.78], [-6.29, -6.34, 25.18], [-1.71, -0.93, 25.17], [-3.43, -0.57, 23.58], [-6.3, -6.35, 21.96], [-1.72, -0.94, 21.93], [-4.58, -6.68, 33.16], [-3.43, -5.33, 31.6], [-10.88, -7.02, 31.6], [-4.58, -6.68, 29.98], [-3.43, -5.33, 28.39], [-10.88, -7.01, 28.39], [-4.57, -6.68, 26.78], [-3.42, -5.33, 25.18], [-10.88, -7.01, 25.18], [-4.57, -6.65, 23.54], [-3.45, -5.32, 22.0], [-10.89, -7.06, 21.95]], "relaxed_positions_A": [[-8.03, -5.76, 7.19], [-6.02, -3.98, 7.16], [-6.02, -0.67, 7.96], [-6.02, -2.34, 7.99], [-7.21, -3.57, 8.34], [-4.83, -3.57, 8.34], [-6.02, -4.82, 8.74], [-6.02, -6.5, 9.02], [-6.02, -3.31, 9.63], [-8.03, -1.36, 9.64], [-8.03, -4.82, 10.64], [-6.02, -6.83, 10.71], [-6.02, -2.92, 11.31], [-6.02, -1.24, 11.68], [-4.82, -7.1, 11.94], [-7.22, -7.1, 11.94], [-6.02, -5.85, 12.21], [-6.02, -4.17, 12.56], [-6.02, -0.27, 13.19], [-8.03, -2.25, 13.23], [-8.03, -5.8, 14.19], [-6.02, -3.82, 14.24], [-6.02, -0.62, 14.87], [-6.02, -2.3, 15.2], [-7.21, -3.55, 15.49], [-4.83, -3.55, 15.49], [-6.02, -4.8, 15.76], [-6.02, -6.48, 16.11], [-6.02, -3.27, 16.72], [-8.03, -1.29, 16.74], [-8.06, -4.88, 17.75], [-6.03, -6.84, 17.8], [-6.06, -2.89, 18.39], [-6.04, -1.21, 18.8], [-4.84, -7.07, 19.06], [-7.22, -7.09, 19.08], [-6.03, -5.84, 19.33], [-6.0, -4.18, 19.42], [-6.02, -0.15, 20.34], [-8.13, -2.32, 20.07], [-4.02, -5.76, 7.19], [-10.04, -3.98, 7.16], [-2.01, -0.67, 7.96], [-2.01, -2.34, 7.99], [-3.2, -3.57, 8.34], [-8.85, -3.57, 8.34], [-10.04, -4.82, 8.74], [-10.04, -6.5, 9.02], [-2.01, -3.31, 9.63], [-4.01, -1.36, 9.64], [-4.01, -4.82, 10.64], [-10.03, -6.83, 10.71], [-2.01, -2.92, 11.31], [-2.01, -1.24, 11.68], [-8.84, -7.1, 11.94], [-11.23, -7.1, 11.94], [-10.03, -5.85, 12.21], [-10.03, -4.17, 12.56], [-2.01, -0.27, 13.19], [-4.01, -2.25, 13.23], [-4.01, -5.8, 14.19], [-10.03, -3.82, 14.24], [-2.01, -0.62, 14.87], [-2.01, -2.3, 15.22], [-3.2, -3.55, 15.48], [-8.84, -3.55, 15.49], [-10.03, -4.8, 15.76], [-10.04, -6.49, 16.11], [-2.0, -3.29, 16.74], [-4.02, -1.28, 16.74], [-3.99, -4.9, 17.7], [-10.03, -6.82, 17.81], [-2.03, -2.94, 18.43], [-2.04, -1.23, 18.74], [-8.85, -7.07, 19.08], [-11.23, -7.06, 19.08], [-10.05, -5.83, 19.31], [-10.09, -4.2, 19.65], [-1.99, -0.2, 20.33], [-4.03, -2.4, 20.03], [-9.71, -5.66, 33.22], [-8.56, -4.31, 31.67], [-7.99, -5.99, 31.67], [-9.71, -5.66, 30.05], [-8.56, -4.31, 28.46], [-7.99, -5.99, 28.46], [-9.71, -5.66, 26.85], [-8.56, -4.31, 25.25], [-7.99, -5.99, 25.26], [-9.72, -5.65, 23.61], [-8.54, -4.3, 22.06], [-7.99, -5.98, 22.15], [-9.14, -2.62, 33.22], [-7.99, -1.26, 31.67], [-7.42, -2.95, 31.67], [-9.14, -2.62, 30.05], [-7.99, -1.26, 28.46], [-7.41, -2.95, 28.46], [-9.13, -2.62, 26.85], [-7.99, -1.26, 25.27], [-7.42, -2.95, 25.27], [-9.15, -2.63, 23.65], [-7.98, -1.27, 22.28], [-7.4, -2.96, 22.27], [-6.84, -4.64, 33.22], [-5.7, -3.29, 31.67], [-5.12, -4.98, 31.67], [-6.84, -4.64, 30.05], [-5.69, -3.29, 28.46], [-5.12, -4.98, 28.46], [-6.84, -4.64, 26.85], [-5.7, -3.3, 25.26], [-5.12, -4.98, 25.26], [-6.83, -4.66, 23.64], [-5.71, -3.28, 22.05], [-5.12, -4.96, 22.08], [-6.27, -1.6, 33.22], [-5.12, -0.25, 31.67], [-4.55, -1.94, 31.67], [-6.27, -1.6, 30.05], [-5.12, -0.25, 28.46], [-4.55, -1.94, 28.46], [-6.27, -1.6, 26.85], [-5.12, -0.25, 25.25], [-4.55, -1.94, 25.28], [-6.27, -1.59, 23.71], [-5.13, -0.26, 22.01], [-4.56, -1.93, 22.3], [-3.98, -3.63, 33.22], [-2.83, -2.28, 31.67], [-2.26, -3.97, 31.67], [-3.98, -3.63, 30.05], [-2.83, -2.28, 28.46], [-2.25, -3.97, 28.46], [-3.97, -3.63, 26.85], [-2.83, -2.28, 25.27], [-2.25, -3.97, 25.24], [-3.97, -3.65, 23.63], [-2.83, -2.27, 22.23], [-2.25, -3.97, 21.8], [-3.4, -0.59, 33.22], [-6.27, -6.33, 31.67], [-1.68, -0.93, 31.67], [-3.4, -0.59, 30.05], [-6.27, -6.33, 28.46], [-1.68, -0.93, 28.46], [-3.4, -0.59, 26.85], [-6.27, -6.33, 25.26], [-1.68, -0.92, 25.25], [-3.39, -0.56, 23.66], [-6.27, -6.34, 22.04], [-1.69, -0.92, 21.98], [-4.55, -6.67, 33.22], [-3.4, -5.32, 31.67], [-10.86, -7.01, 31.67], [-4.55, -6.67, 30.05], [-3.4, -5.32, 28.46], [-10.85, -7.01, 28.46], [-4.55, -6.67, 26.85], [-3.4, -5.32, 25.26], [-10.86, -7.0, 25.25], [-4.55, -6.67, 23.63], [-3.42, -5.33, 22.09], [-10.86, -7.06, 22.01]], "largest_force_eV_per_A": 0.025}, "run_times": ["structure search with the learned potential PET-MAD and D3 (164 atoms): 219 s on 16 vCPUs (Intel Xeon).", "r²SCAN+rVV10 relaxation of a slab in our DFT code, 5 runs (80 to 164 atoms): 29 to 432 s each on 16 vCPUs (AMD EPYC, Intel Xeon).", "r²SCAN+rVV10 single point of a slab in our DFT code, 5 runs (80 to 164 atoms): 51 to 570 s each on 16 vCPUs (AMD EPYC, Intel Xeon)."]}